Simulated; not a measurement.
{"formula": "Sc4MgCu", "space_group": "P4/mmm", "property": "magnetic ground state among collinear orders", "method": {"name": "r²SCAN", "program": "dft", "known_error": "On metals with no moment on V to Ni or in an f shell in our tests, it told rightly whether a magnet has a net moment or is an antiferromagnet in 4 of 7, gave moments to 7 of 18 that have no magnetic order, and made weak magnets' moments several times too large. Its competing phases and elements may have used any of our builds. Put on one zero, their energies agreed within 0.13 meV per atom in nine of ten, but about one magnetic run in fifty ended in another state."}, "notes": ["The moments are spins alone, and a site's is that within a sphere whose radius is about 0.4 of its atom's shortest bond.", "A label such as Sc1 counts that element's sites, in the structure's order.", "r²SCAN can give a metal moments that are too large, or that the real one lacks, and can choose the wrong order."], "caution": "Some of these results are doubtful; see the notes after them.", "values": {"magnetic_order": "ferromagnetic", "kind_of_order_is_decided_in_this_method": false, "net_moment_μB_per_formula_unit": 2.49, "magnetisation_T": 0.22, "site_moments_μB": {"Sc1": 0.28, "Sc2": 0.47, "Cu": 0.04}, "spin_polarisation_at_fermi_level_percent": -8, "list_of_orders": [{"order": "parallel spins", "energy_meV_per_magnetic_atom": 0}, {"order": "spins opposed in all of the Sc1–Sc1 pairs at 3.20 Å, none of the Sc1–Sc2 pairs at 3.24 Å and none of the Sc2–Sc2 pairs at 4.45 Å", "energy_meV_per_magnetic_atom": 4.4}, {"order": "spins opposed in all of the Sc1–Sc1 pairs at 3.20 Å, none of the Sc1–Sc2 pairs at 3.24 Å and all of the Sc2–Sc2 pairs at 4.45 Å", "energy_meV_per_magnetic_atom": 6.9}]}, "structure": {"cell": {"a": 3.281, "c": 12.186}, "sites": [["Sc", "2g", 0, 0, 0.3685], ["Sc", "2h", 0.5, 0.5, 0.1824], ["Mg", "1a", 0, 0, 0], ["Cu", "1d", 0.5, 0.5, 0.5]], "relaxed_in": "r²SCAN", "starting_structure": "a calculated one from the Alexandria database"}, "ground_state": {"method": "r²SCAN", "program": "dft", "energy_above_hull_meV_per_atom": 37}, "notes_on_the_results": {"notes": ["By their coarse meshes of k-points, the list's energies can be several meV off.", "The polarisation is averaged over about 0.1 eV, and is negative since it favours the minority spin.", "The magnetic order is undecided, since the lowest states are too close to rank with confidence. One of them has opposed spins and no net moment, and the values are for another.", "This is the lowest state found from 20 collinear starts. The list's distances and energies, per Sc, are from rougher runs with fewer k-points, on the structure relaxed from parallel spins. With the two compared states relaxed and with the full k-points, the best other state lies 1.9 meV per Sc higher. The list leaves out further states, from +7.2 up."]}}